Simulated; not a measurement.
{"formula": "Ag2Mo3Te3O16", "space_group": "C2", "property": "electric field gradients and quadrupole couplings", "method": {"name": "r²SCAN", "program": "dft", "known_error": "In our tests on 74 crystals, 83 quadrupole couplings of various elements lay typically 10% from the measured ones, and within 25% four times in five, though small ones can be far off."}, "notes": ["The gradients are for atoms at rest. Vzz is the tensor's principal value of largest size. A coupling is the size of eQVzz/h, for the isotope's tabulated quadrupole moment Q (Stone, IAEA, INDC(NDS)-0833, 2021). A site's number counts its element's sites in the structure's order.", "Spin–orbit coupling is left out, which can move the gradients at and beside Te. In our tests it moved some heavy elements' by next to nothing, and Bi's in Bi₂Se₃ by over half.", "The remaining notes are on the crystal's structure and ground state.", "r²SCAN puts Cu's and Ag's filled d levels too high, so such a compound's gap is typically 0.8 to 1.5 eV too narrow, and can close."], "caution": "Some of these results are doubtful; see the notes after them.", "values": {"sites": {"Ag1": {"Vzz_1e21_V_per_m2": -9.69, "asymmetry": 0.09}, "Ag2": {"Vzz_1e21_V_per_m2": -3.4, "asymmetry": 0.96}, "Mo1": {"Vzz_1e21_V_per_m2": 5.22, "asymmetry": 0.23, "isotope": "95Mo", "quadrupole_coupling_size_MHz": 2.78, "highest_NQR_line_MHz": 0.825}, "Mo2": {"Vzz_1e21_V_per_m2": -4.29, "asymmetry": 0.8, "isotope": "95Mo", "quadrupole_coupling_size_MHz": 2.28, "highest_NQR_line_MHz": 0.624}, "Te1": {"Vzz_1e21_V_per_m2": -44.9, "asymmetry": 0.08}, "Te2": {"Vzz_1e21_V_per_m2": -49.6, "asymmetry": 0.34}, "O1": {"Vzz_1e21_V_per_m2": 10.0, "asymmetry": 0.67, "Vzz_axis": "towards a neighbouring Te", "isotope": "17O", "quadrupole_coupling_size_MHz": 6.2, "highest_NQR_line_MHz": 1.73}, "O2": {"Vzz_1e21_V_per_m2": 2.99, "asymmetry": 0.66, "Vzz_axis": "at 89° to its shortest bond (to Mo)", "isotope": "17O", "quadrupole_coupling_size_MHz": 1.85, "highest_NQR_line_MHz": 0.518}, "O3": {"Vzz_1e21_V_per_m2": 4.63, "asymmetry": 0.38, "Vzz_axis": "at 82° to its shortest bond (to Mo)", "isotope": "17O", "quadrupole_coupling_size_MHz": 2.87, "highest_NQR_line_MHz": 0.837}, "O4": {"Vzz_1e21_V_per_m2": -11.1, "asymmetry": 0.88, "Vzz_axis": "at 85° to its shortest bond (to Te)", "isotope": "17O", "quadrupole_coupling_size_MHz": 6.89, "highest_NQR_line_MHz": 1.86}, "O5": {"Vzz_1e21_V_per_m2": 11.2, "asymmetry": 0.12, "Vzz_axis": "towards a neighbouring Te", "isotope": "17O", "quadrupole_coupling_size_MHz": 6.94, "highest_NQR_line_MHz": 2.08}, "O6": {"Vzz_1e21_V_per_m2": 3.97, "asymmetry": 0.24, "Vzz_axis": "at 85° to its shortest bond (to Mo)", "isotope": "17O", "quadrupole_coupling_size_MHz": 2.45, "highest_NQR_line_MHz": 0.728}, "O7": {"Vzz_1e21_V_per_m2": -4.02, "asymmetry": 0.88, "Vzz_axis": "at 77° to its shortest bond (to Mo)", "isotope": "17O", "quadrupole_coupling_size_MHz": 2.49, "highest_NQR_line_MHz": 0.671}, "O8": {"Vzz_1e21_V_per_m2": 11.2, "asymmetry": 0.32, "Vzz_axis": "towards a neighbouring Te", "isotope": "17O", "quadrupole_coupling_size_MHz": 6.93, "highest_NQR_line_MHz": 2.04}}}, "structure": {"cell": {"a": 10.342, "b": 11.291, "c": 7.426, "beta": 127.8}, "sites": [["Ag", "2a", 0, 0, 0], ["Ag", "2b", 0, 0.4382, 0.5], ["Mo", "2a", 0, 0.5311, 0], ["Mo", "4c", 0.2258, 0.6935, 0.4706], ["Te", "2b", 0, 0.942, 0.5], ["Te", "4c", 0.2256, 0.7764, 1.0007], ["O", "4c", 0.0297, 0.6843, 0.8385], ["O", "4c", 0.0547, 0.4366, 0.8721], ["O", "4c", 0.0649, 0.2036, 0.3521], ["O", "4c", 0.1077, 0.9186, 0.8387], ["O", "4c", 0.161, 0.8304, 0.5577], ["O", "4c", 0.1973, 0.5911, 0.6166], ["O", "4c", 0.2141, 0.5794, 0.2598], ["O", "4c", 0.2323, 0.8232, 0.246]], "relaxed_in": "r²SCAN", "starting_structure": "a measured one from the Crystallography Open Database"}, "ground_state": {"method": "r²SCAN", "program": "dft", "energy_above_hull_meV_per_atom": 8, "magnetic_order": "none"}, "notes_on_the_results": {"notes": ["By Löwdin's projections, O4's p orbital along the axis of Vzz holds 1.87 electrons, and the two across it 1.59 each on average; O5's p orbital along the axis of Vzz holds 1.47 electrons, and the two across it 1.77 each on average; O8's p orbital along the axis of Vzz holds 1.47 electrons, and the two across it 1.79 each on average. These counts move charge from anions to cations, so they compare only between sites with like neighbours, and to about 0.03 electron. In our tests such counts followed large changes of a gradient, but not always those of about 10%.", "Where the asymmetry is near 1, Vzz's sign and axis say little."]}, "run_times": {"this_property": ["r²SCAN single point with electric field gradients (24 atoms, 5×5×5 k-mesh): 16 s on 16 vCPUs (AMD EPYC).", "r²SCAN single point (24 atoms, 5×5×5 k-mesh): 24 s on 16 vCPUs (AMD EPYC).", "Together these used 11 vCPU-minutes."]}}